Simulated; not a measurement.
{"formula": "SrY2Se3", "space_group": "P-3m1", "property": "electron–phonon coupling and superconductivity", "method": {"name": "Harmonic phonons and their coupling to the electrons by linear response in r²SCAN, without spin–orbit coupling, and then the isotropic Eliashberg equations, with an assumed μ* of 0.13, the conventional value (arXiv:cond-mat/9604124), which we take at the phonons' root mean square energy", "program": "dft", "known_error": "In our tests on 39 superconductors it gave 0.3 to 5.5 times the measured transition temperature, and typically 1.3 times, on 20 its λ was typically 1.5 times the value inferred from experiment, and a few metals that hardly superconduct, or don't, got transitions of up to 12 K."}, "notes": ["The mesh of phonons stands for a supercell 13 Å wide. The electrons' smearing of 0.4 eV, with which the phonons were calculated, can hide a weak charge-density wave. For the sums over the Fermi surface, the phonons and their coupling were interpolated onto a much denser mesh.", "Our own script gets the gap at 0 K, which is Δ and not 2Δ, from the isotropic transition by Mitrović's fit, the coherence length from that gap, and the penetration depth from λ and the plasma energy, as means over directions for a crystal without defects."], "caution": "Some of these results are doubtful; see the notes after them.", "values": {"electron_phonon_coupling_lambda": 0.48, "lambda_by_the_element_that_moves": {"Sr": 0.08, "Y": 0.23, "Se": 0.17}, "three_lowest_branches_share_of_lambda_percent": 40, "most_strongly_coupled_share_of_the_zone_that_gives_half_of_lambda_percent": 29, "superconducting_temperature_K": 0.75, "superconducting_temperature_at_other_mu_star_K": {"0.10": 1.3, "0.16": 0.36}, "superconducting_temperature_anisotropic_K": 1.0, "superconducting_temperature_by_mcmillans_formula_K": 0.84, "superconducting_temperature_by_allen_and_dynes_formula_K": 0.86, "superconducting_gap_meV": 0.11, "gap_spread_percent": 78, "london_penetration_depth_nm": 79, "coherence_length_nm": 630, "sommerfeld_coefficient_with_phonon_enhancement_mJ_per_K2_per_mol_of_formula_units": 7.5, "states_of_both_spins_at_fermi_level_per_eV_per_atom": 0.36, "plasma_energy_eV": 3.1, "root_mean_square_fermi_speed_1e6_m_per_s": 0.51, "coupling_weighted_logarithmic_mean_phonon_energy_meV": 12, "coupling_weighted_root_mean_square_phonon_energy_meV": 14, "lambda_times_mean_square_phonon_energy_meV2": 96, "phonon_energy_below_which_half_of_lambda_lies_meV": 11, "highest_phonon_energy_meV": 26}, "structure": {"cell": {"a": 4.157, "c": 10.225}, "sites": [["Sr", "1a", 0, 0, 0], ["Y", "2d", "1/3", "2/3", 0.3497], ["Se", "1b", 0, 0, 0.5], ["Se", "2d", "1/3", "2/3", 0.8159]], "relaxed_in": "r²SCAN+rVV10", "starting_structure": "a calculated one from the Open Quantum Materials Database"}, "ground_state": {"method": "r²SCAN+rVV10", "program": "dft", "energy_above_hull_meV_per_atom": 8, "magnetic_order": "none"}, "notes_on_the_results": {"notes": ["The values aren't for the structure given, but for the one to which it relaxes again in r²SCAN without dispersion forces, where its volume is 1.4% larger.", "The anisotropic transition temperature is from equations that let the gap vary over the Fermi surface, and follow the density of states away from the Fermi level. At a quarter of that temperature, the middle 90% of the states at the Fermi level have gaps of 0.08 to 0.19 meV, a spread of 78% of their mean.", "With an eighth of the points on the mesh for the Fermi surface, λ comes out 1% lower, and the transition within 0.1 K. The full mesh's density of states is within 3% of the converged one. The phonons' own mesh wasn't refined. The phonons were calculated directly at none of the wavevectors that would double the primitive cell, so an instability there could be missed."]}, "run_times": {"this_property": ["r²SCAN single point, 2 runs (6 atoms): 6 s (72 k-points) and 15 s (576 k-points) on 4 vCPUs (Intel Xeon).", "r²SCAN relaxation (6 atoms, 243 k-points, 5 steps): 17 s on 4 vCPUs (Intel Xeon).", "r²SCAN DFPT electron–phonon coupling with its ground state, Boltzmann resistivity and Eliashberg equations (6 atoms, 243 k-points, 9-point q-mesh, 4,608-point fine k- and q-mesh): 14 min on 60 vCPUs (Intel Xeon).", "Together these used 14 vCPU-hours."]}}